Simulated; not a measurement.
{"fragment": "SiHCl3", "formula": "SiHCl3", "covered_by": "Ni*, 18 in the cell, or 15.6 a nm²", "face": "NiSi₂(111)", "about": "Part of a network of reactions for the thermal atomic layer deposition of NiSi2 on itself. The slab was cut from the crystal at rev-vdW-DF2's lattice (a = 5.437 Å), and is 10.9 Å thick, with its lowest 50% of atoms held and Si outermost. In rev-vdW-DF2 it had the lowest surface energy of 18 endings of 9 low-index faces that aren't polar, each in its smallest cell, at chemical potentials midway between those of the film's equilibria with its two neighbouring solids. In rev-vdW-DF2's tests of this slab with Cl, CO and an adatom, a finer k-mesh than the energies' moved an energy of adsorption by up to 0.02 eV (2.5%), a wider cell (where the site was the same) by 0.009 eV (1.1%), and more held layers by 0.01 eV (1.2%), where the percentages are of those energies' mean size.", "method": "Plane-wave PAW DFT in our DFT code. rev-vdW-DF2 made the structures and vibrations, from starts that learned potentials proposed, and r²SCAN+rVV10, optB88-vdW and RPBE are single points on those structures. optB88-vdW is close kin to rev-vdW-DF2, so their agreement shows little. RPBE has no dispersion, so it binds large fragments too weakly, to the slab and to each other. A star marks what is adsorbed. Energies are electronic, with no zero-point energy unless they say so. PET-MAD ran with D3 dispersion. The slab is Ni36Si72, with its lowest 54 atoms held, in a cell of 1.15 nm² by 30 Å, with a dipole correction. Its k-mesh is 2×2 shifted for structures and 3×3 shifted for energies, which are extrapolated from a Gaussian smearing of 0.2 eV. Each energy had a search for lower electronic states. rev-vdW-DF2's also tested for a magnet, and the other methods have spin only where it found one. But r²SCAN+rVV10, which favours magnets, was tried with spin on this layer in any case. In a bond or a structure the slab's atoms are marked (s) and the layer's (l), and z is from the slab's highest atom under the layer alone. Atoms count as bonded within 1.22 times the sum of their covalent radii plus 0.1 Å, and hollows of different stacking aren't told apart. The layer serves as the surface. Its atoms stay near their places in the lowest arrangement found in which all touch the slab, and none of the slab's moves by over about 1.8 Å. Each energy is taken against that layer alone. Whatever the equation names is added to the whole layer. Whether such a layer would form, or last at a process's temperature, isn't tested here.", "the_layer_alone_in_rev-vdW-DF2": {"copies_by_their_bonds": {"Ni to 3 Ni and 4 Si": 9, "Ni to 1 Ni and 3 Si": 9}, "contacts_of_bonding_length_between_copies": {"Ni–Ni": 27}, "it_rebuilds_the_face": "It moves atoms of the slab by up to about 1.4 Å."}, "known_errors": ["Against 9 binding energies of H, O and small molecules on Ru, Rh and Ir, derived from measurements, the mean absolute error was 0.33 eV (29% of the mean size) in rev-vdW-DF2, 0.49 (43%) in r²SCAN+rVV10, 0.33 (29%) in optB88-vdW and 0.29 (25%) in RPBE. In rev-vdW-DF2, all of them were too strong. RPBE's error is mostly that of NH₃ and two alkanes, which it binds too weakly or not at all. In rev-vdW-DF2, 7 differences between them of over 0.2 eV (0.61 on average) were 25% off, and 100% had the right sign. So rev-vdW-DF2 missed our pass mark (0.2 eV and 25%, with differences under 50% off and 85% right in sign). Trends between faces are barely tested. No measured case had a halogen, a precursor or a large ligand, or was on Mo or a compound.", "That check is of clean faces. Among spectators only two values were checked, water's binding among O on Ru and CO's barrier to burning among O on Rh (with 0.44 of a layer, against the measured 0.5), and the mean absolute error was 0.18 eV (20% of the mean size) in rev-vdW-DF2, 0.33 (37%) in r²SCAN+rVV10, 0.18 (21%) in optB88-vdW and 0.27 (30%) in RPBE. These are too few for a pass.", "A lower arrangement may exist. A fragment that is no step's reactant has seldom had such a start.", "Of 161 random states and tops on covered faces, a search twice as long from another seed found one lower by over 0.1 eV for 29 (18%), by 1.12 eV at most, and only a higher one for 25. It found one for 1 of the 2 that had none.", "In 14 random cases with no spin in the narrower cells, VASP's r²SCAN+rVV10 gave the saddles' heights over their two ends within 0.008 eV of this program's on average (1.0% of their mean size), and 0.04 eV at worst."], "search": "The learned potential PET-MAD relaxed 112 starts, and then 64 changes to the lowest. The starts brought the free molecule down onto the layer, and as that could bond its centre to the surface, 48 more were docked. Another learned potential relaxed the lowest again, with more starts. DFT relaxed 4 of the proposed structures.", "run_times": ["a search for a fragment's layers with the learned potential PET-MAD (135 atoms): 3,081 s on 16 vCPUs (AMD EPYC).", "anneals by molecular dynamics, and relaxations with a learned potential, and not DFT (126 atoms): 50 s on one shared H100.", "relaxations with a learned potential, and not DFT, 2 runs (126 to 131 atoms): 1 to 40 s each on one shared H100.", "rev-vdW-DF2 relaxation of a slab in our DFT code, 6 runs (126 to 131 atoms): 175 to 262 s each on 16 vCPUs (AMD EPYC, Intel Xeon).", "rev-vdW-DF2 single point on a slab in our DFT code, with a search for lower electronic states, 3 runs (126 atoms): 41 to 895 s each on 16 vCPUs (AMD EPYC, Intel Xeon).", "a search for a fragment's poses with the learned potential PET-MAD (131 atoms): 2,059 s on 16 vCPUs (Intel Xeon).", "r²SCAN+rVV10 single point on a slab in our DFT code, with a search for lower electronic states (126 atoms): 452 s on 16 vCPUs (Intel Xeon).", "optB88-vdW single point on a slab in our DFT code, with a search for lower electronic states (126 atoms): 110 s on 16 vCPUs (Intel Xeon).", "RPBE single point on a slab in our DFT code, with a search for lower electronic states (126 atoms): 60 s on 16 vCPUs (AMD EPYC).", "r²SCAN+rVV10 single point on a slab in our DFT code, with a search for lower electronic states (126 atoms): 729 s on 32 vCPUs (Intel Xeon)."]}